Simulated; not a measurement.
{"formula": "Y2V2O7", "space_group": "Fd-3m", "property": "core-level binding energy in X-ray photoemission", "of": {"line": "Y 3d5/2"}, "method": {"name": "r²SCAN+U (U = 1 eV on V) without the valence electrons' spin–orbit coupling, with a core electron taken out of one atom in a supercell of 88 atoms, and the valence electrons relaxed (ΔSCF)", "program": "dft", "known_error": "We have set no line with a U against a measurement. Without one, r²SCAN's own energies in crystals with a gap were usually too high, by up to 1.3 eV for a 1s line and 3.8 for others."}, "notes": ["The spins were started in the crystal's ferromagnetic order.", "Counted from the valence band's top, an energy tells as much of that top as of the atom's charge, and a spectrum that is counted from the Fermi level would lie higher.", "The energies are the calculation's own, with no measured line to set their scale. In the supercell, the DFT code's search for a lower state of the electrons was off. Satellites, vibrations and surfaces are left out.", "The remaining notes are on the crystal's structure and ground state.", "r²SCAN+U can choose the wrong magnetic order, or give one to a crystal that really has none.", "A U can give moments to a compound with one d electron that really has none, as it does the metal SrVO₃, and VO₂, whose ions really pair."], "caution": "Some of these results are doubtful; see the notes after them.", "values": {"binding_energy_from_the_valence_band_top_eV": null, "counted_from": "the valence band's top"}, "structure": {"origin_choice": 2, "cell": {"a": 10.002}, "sites": [["Y", "16c", 0, 0, 0], ["V", "16d", 0.5, 0.5, 0.5], ["O", "8a", 0.125, 0.125, 0.125], ["O", "48f", 0.4201, 0.125, 0.125]], "relaxed_in": "r²SCAN+U (U = 1 eV on V)", "starting_structure": "a calculated one from the Materials Project"}, "ground_state": {"method": "r²SCAN+U", "program": "dft", "energy_above_hull_meV_per_atom": 40, "magnetic_order": "ferromagnetic"}, "notes_on_the_results": {"notes": ["The hole leaves the supercell charged, and the permittivity with which that is corrected for couldn't be calculated. So the energies are too low, by up to about 1.5 eV in a supercell of the usual size, and aren't counted as this crystal's values. The range over the sites needs no such correction.", "These are the figures that aren't counted. Y 156.36 eV.", "The remaining notes are on the crystal's structure and ground state.", "Learned potentials relaxed some other structures of this formula and put them higher, and DFT didn't calculate them, so one may still be lower."]}, "run_times": {"this_property": ["r²SCAN+U single point, 2 runs (22 atoms, spin-polarised): 9 s (32 k-points) and 10 s (108 k-points) on 4 vCPUs (AMD EPYC).", "PBEsol+U DFPT permittivity and Born charges with their ground state, stopped by an error (22 atoms, 5×5×5 k-mesh, spin-polarised): 13 s on 16 vCPUs (AMD EPYC).", "r²SCAN+U ΔSCF core-level binding energy from a ground state and a core-hole run (88 atoms, 2×2×2 k-mesh, spin-polarised): 1.9 min on 16 vCPUs (AMD EPYC).", "r²SCAN single point (22 atoms, 32 k-points, spin-polarised): 11 s on 4 vCPUs (AMD EPYC).", "r²SCAN ΔSCF core-level binding energy from a ground state and a core-hole run (88 atoms, 3×3×3 k-mesh, spin-polarised): 2.9 min on 16 vCPUs (AMD EPYC).", "Together these used 82 vCPU-minutes."]}}